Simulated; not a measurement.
{"formula": "WSe2", "space_group": "P6_3/mmc", "property": "point defect", "of": {"defect": "Hf on W's site"}, "method": {"name": "DD-RSH-CAM supercell at one k-point, with the atoms relaxed from where r²SCAN+rVV10 left them after a search in PBEsol, and corrected for its size", "program": "VASP 6.6.1, with our DFT code for the band gap and the permittivities, and pydefect 0.10.1 for the correction", "known_error": "Only four levels of V to Ni in semiconductors were checked, which were 0.5 eV from measured ones on average and up to 1.2; those tests had no relaxation in the hybrid and no 4d or 5d guest. This method failed a later check on impurities of many sorts, though it would have passed without the cases in Ge. It missed 6 of 24 measured levels, and we allowed at most a fifth. With each missed one put at a band edge, it was off by 19% of the gap on average, and a guess of mid-gap by 28%. That leaves out 82 more, which it hadn't settled or hadn't been run for. Of the 17 in hosts other than Ge it missed 3, and was off by 14%, against that guess's 25%."}, "notes": ["Charges from +2 to −2 were calculated, in a supercell of 54 atoms whose images lie 9.9 Å apart. There, at one mean-value k-point, away from Γ, VASP relaxed 21 defect structures with PBEsol, and then, with r²SCAN+rVV10, the best at each charge that the defect held. A relaxation stops, often at its first step in the second functional, once it is predicted to gain under 4 meV more in the first or 8 meV in the second, and that gain is counted. One that runs out of steps may have up to 50 meV left. The size correction (after Kumagai and Oba) uses a static permittivity of 6.4 to 14.6 by axis.", "Each charge's spin was chosen at a k-point that splits degenerate levels, and in PBEsol unless another came close there, so a higher one may be the true one. An electron that might trap itself beside it wasn't sought. Only the nearest neighbours are listed, so longer bonds may be left out.", "Spin–orbit coupling is left out, though it is strong in the 5d shell of Hf, so any level or spin that involves that shell is less sure.", "The remaining notes are on the crystal's structure and ground state.", "The gap in r²SCAN+rVV10 is typically 20 to 30% too narrow, by our tests."], "values": {"stable_charges": null, "transition_levels": null}, "structure": {"cell": {"a": 3.3, "c": 13.149}, "sites": [["W", "2c", "1/3", "2/3", 0.25], ["Se", "4f", "1/3", "2/3", 0.6233]], "relaxed_in": "r²SCAN+rVV10", "starting_structure": "a measured one from the Crystallography Open Database"}, "ground_state": {"method": "r²SCAN+rVV10", "program": "our DFT code", "energy_above_hull_meV_per_atom": 0, "magnetic_order": "none"}, "notes_on_the_results": {"notes": ["The defect's levels aren't settled, since not every starting structure settled in the search for a distortion that traps a hole there. What follows is what came out all the same, and none of it is settled.", "VASP then relaxed the perfect cell and five of the defect's structures in DD-RSH-CAM, on the same lattice but without dispersion forces. The perfect cell's atoms moved by up to 0.02 Å, which gained 0.21 eV, and the defect's structures were given the same moves beforehand. The valence-band top is the perfect cell's highest level, moved by r²SCAN's step from its k-point to the true top. The gap of 1.52 eV is DD-RSH-CAM's by our DFT code on r²SCAN's structure, plus the 0.02 eV by which relaxing widened it at the cell's k-point. These values leave out spin–orbit coupling, which narrows the ground state's gap by 0.08 eV. DD-RSH-CAM's share of exact exchange falls from 100% at short range to 8% at long range, which is the inverse of the crystal's electronic permittivity, and is half way between at 0.4 Å. Where a band edge is made of d levels whose shell isn't full, DD-RSH-CAM's gap can be far too wide: by 1 to 3 eV in the monoxides from MnO to NiO (Liu et al., 2020, J. Phys.: Condens. Matter 32, 015502). In our tests it is 0.7 eV too wide in TiO₂, whose shell is empty, and in LiCoO₂, whose cobalt has no moment, it is 6.5 eV where HSE06 gives 4.2.", "As the Fermi level rises through the gap, the defect's charge goes from 0 to −1, then −2. (0/−1) lies 0.34 eV above the valence-band top and 1.18 eV below the conduction-band bottom. (−1/−2) lies 0.90 eV above the valence-band top and 0.62 eV below the conduction-band bottom.", "Counting from the valence-band top, the study from r²SCAN+rVV10's energies, in HSE06's gap of 1.5 eV, has (0/−1) at 0.31 eV; (−1/−2) at 0.80 eV. That puts (0/−1) 1.19 eV and (−1/−2) 0.70 eV below HSE06's conduction-band bottom.", "At a charge of 0, it has 6 Se at 2.59 Å, where W had 6 Se at 2.51 Å. At a charge of −1, with one unpaired electron and 82% of the atoms' spin on six W and one Hf, it has 6 Se at 2.59 Å, where W had 6 Se at 2.51 Å. At a charge of −2, it has 6 Se at 2.59 Å, where W had 6 Se at 2.51 Å.", "In DD-RSH-CAM some of the charge is in a band at a charge of +2, so that state is left out.", "The defect's own relaxation in DD-RSH-CAM gained 0.00 eV at +1, 0.00 eV at 0, 0.00 eV at −1 and 0.00 eV at −2.", "At a charge of −2 the defect can capture a hole from the valence-band top, which frees 0.90 eV. Its luminescence isn't settled, since its levels aren't, so these numbers are only for information. The atoms then move, by 0.6 amu^½ Å in mass-weighted distance, and give 0.02 eV to phonons, so the emission peaks at 0.88 eV. They relax too little within the cell for the phonons' energy to be told from noise, but by a classical estimate the band is 0.08 eV wide at half its height at 300 K. As it came, that energy is 23 meV, for a Huang–Rhys factor of 0.9, which is only for information. The two states' parabolas cross 9.2 eV up, which is the classical barrier to capture without light. Any error in DD-RSH-CAM's gap passes into these energies.", "Where Hf has a partly filled d or f shell, its levels are less sure, since its starting structures and spins come from semilocal functionals, and a hybrid too can misplace such a shell. Not every starting structure settled in the search for a distortion that traps a hole at a charge of 0, so a lower state at a charge of +1 may have been missed.", "No functional gave this defect settled charges or levels, so there are none to compare.", "Across a series of dopants on W's site in this crystal, r²SCAN+rVV10, HSE06 and DD-RSH-CAM mostly agree on the trend of the levels that all three give as values. Among 15 dopants, 109 pairs of those levels have the same charges and lie at least 5% of the gap apart in some functional, and all three put 108 of these pairs in the same order. That leaves out any level that one of them doesn't settle, on which they may agree less. On whether a dopant can turn positive, negative, both or neither anywhere in the gap, they agree for 13 of the 15 whose stable charges all three give."]}, "run_times": {"this_property": ["Our DFT code, r²SCAN DFPT permittivity and Born charges with their ground state (6 atoms, 128 k-points, further k-points of its own for the field's response): 41 s on 4 vCPUs (Intel Xeon).", "Our DFT code, RPA@r²SCAN dielectric matrix at one q-point with its ground state (6 atoms, 9 k-points, 1,113 empty bands, 150 eV screening cutoff): 21 s on 16 vCPUs (Intel Xeon).", "Our DFT code, DD-RSH-CAM single point (6 atoms, 128 k-points): 33 s on 16 vCPUs (Intel Xeon).", "Our DFT code, DD-RSH-CAM's screened stand-in single point with band energies (6 atoms, 128 k-points, bands at 3 k-points): 23 s on 16 vCPUs (AMD EPYC).", "Our DFT code, r²SCAN single point, 2 runs (6 atoms): 4 s (363 k-points) and 6 s (98 k-points) on 4 vCPUs.", "Our DFT code, r²SCAN single point with band energies, 3 runs (6 atoms): from 4 s (98 k-points, bands at 27 k-points) to 15 s (243 k-points, bands at 4 k-points) on 4 vCPUs, summing to 28 s.", "Our DFT code, HSE06 single point with band energies (6 atoms, 128 k-points, bands at 3 k-points): 21 s on 16 vCPUs (AMD EPYC).", "Our DFT code, r²SCAN DFPT Γ-point phonons, permittivity and Born charges with their ground state (6 atoms, 128 k-points, further k-points of its own for the field's response): 44 s on 4 vCPUs (AMD EPYC 9R45).", "pydefect, finite-size charge corrections, 28 runs: 2 to 4 s each on 4 vCPUs (Intel Xeon), summing to 69 s.", "Its runs, timed or not, include those on the perfect crystal, and the semilocal search for the defect's structures."]}}